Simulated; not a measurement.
{"step": "Mo(N(CH3)2)2* + H* → Mo(N(CH3)2)* + HN(CH3)2*", "face": "Mo(110)", "about": "Part of a network of reactions for the thermal atomic layer deposition of Mo on itself. The slab was cut from the crystal at rev-vdW-DF2's lattice (a = 3.149 Å), and is 6.7 Å thick, with its lowest 50% of atoms held. In rev-vdW-DF2's tests of this slab with Cl, CO and an adatom, a finer k-mesh than the energies' moved an energy of adsorption by up to 0.03 eV (1.5%), a wider cell (where the site was the same) by 0.02 eV (0.8%), and more held layers by 0.02 eV (0.9%), where the percentages are of those energies' mean size. ", "method": "Plane-wave PAW DFT in our DFT code. rev-vdW-DF2 made the structures and vibrations, from starts that learned potentials proposed, and r²SCAN+rVV10, optB88-vdW and RPBE are single points on those structures. optB88-vdW is close kin to rev-vdW-DF2, so their agreement shows little, and RPBE has no dispersion, so it binds large fragments too weakly. A star marks what is adsorbed. Each fragment is alone in its cell on a clean face, where a film that grows is crowded and rough. Energies are electronic, with no zero-point energy unless they say so. The slab is Mo64, with its lowest 32 atoms held, in a cell of 1.12 nm² by 25 Å, with a dipole correction. Its k-mesh is 2×2 shifted for structures and 3×3 for energies, which are extrapolated from a Gaussian smearing of 0.2 eV. Each energy had a search for lower electronic states. rev-vdW-DF2's also tested for a magnet, and the other methods have spin only where it found one. Wavenumbers are with the slab held still, so by the reduced mass the stretch of a bond to one of its atoms is too low, by up to about half where that atom is much the lighter. Reactants and products are each at their lowest found, and apart, from runs that aren't among those timed here. Atoms count as bonded within 1.22 times the sum of their covalent radii plus 0.1 Å, and hollows of different stacking aren't told apart.", "search": "The learned potential PET-MAD began 18 scans and 40 guesses with the bonds half made, and refined the lowest. DFT tried 1 of the lowest paths, and a lower one may exist. Moves between sites and conformers are taken to be faster than the step. One calculator jumped between all these structures, which is the likely cause of any warning on its trajectory's energy.", "known_errors": ["Against 15 barriers of small molecules on Ru, Rh, Ir and NiAl, derived from measurements (three are those of functionals that match molecular beams, one of them RPBE), the mean absolute error was 0.41 eV (46% of the mean size) in rev-vdW-DF2, 0.50 (55%) in r²SCAN+rVV10, 0.35 (39%) in optB88-vdW and 0.16 (18%) in RPBE. On average rev-vdW-DF2 put the 7 from the gas 0.56 eV (77%) too low, the 5 splittings on the surface 0.29 eV (31%) too low and the 3 recombinations 0.28 eV (22%) too high. In rev-vdW-DF2, 29 differences between them of over 0.2 eV (0.87 on average) were 58% off, and 86% had the right sign. So rev-vdW-DF2 missed our pass mark (0.2 eV and 25%, with differences under 50% off and 85% right in sign). RPBE met it. Trends between faces are barely tested. No measured case had a halogen, a precursor or a large ligand, or was on Mo or a silicide.", "In all 26 whole reactions that were checked against tabulated enthalpies (of metal halides, carbonyls and RuO₄), all four methods put the way from the gaseous precursor to the film too far uphill, by a mean 1.6 to 1.9 eV a molecule (47% to 57% of the mean size). Their spread doesn't show this error, and how it's shared among the steps is unknown.", "A random 162 steps were searched again on PET-MAD alone, about three times as hard and from another seed. In rev-vdW-DF2 its top was over 0.1 eV lower (about 14% of a typical barrier) in 24, and that much higher in 11. Only 10 of the lower ones were converged saddles that lead to the products, and those were at most 0.5 eV lower.", "As a test of the program alone, VASP made r²SCAN+rVV10 single points on the same structures for 1099 steps of smaller fragments without spin. Its barriers differed from our DFT code's by a mean 0.004 eV (0.6% of their mean size), and by at most 0.03."], "outcome": "The top is a saddle that was converged on DFT's forces, with a negative curvature along its mode. DFT relaxations from its two sides gave the structures before and after it. Those could stop at 0.05 eV/Å, so either may be a shelf and no true minimum. It's the highest point of a path of several stages, not all of which DFT followed.", "top_above_the_reactants_eV": {"rev-vdW-DF2": 1.73, "r²SCAN+rVV10": 1.83, "optB88-vdW": 1.71, "RPBE": 1.55, "range": "0.28 eV, 16% of their mean size (0.12 eV without RPBE)"}, "reaction_energy_eV": {"rev-vdW-DF2": 1.32, "r²SCAN+rVV10": 1.41, "optB88-vdW": 1.3, "RPBE": 1.08, "range": "0.33 eV, 26% of their mean size (0.11 eV without RPBE)", "signs": "agree"}, "rates": {"about": "By transition-state theory, at kT/h over the highest in free energy of the top and the two sides, with no tunnelling, diffusion or count of equivalent paths. Where two fragments meet, a constant is per site, and is to be multiplied by both coverages. The adsorbate's atoms vibrate harmonically on a rigid slab, with imaginary modes and those under 50 cm⁻¹ raised to that, which understates the entropy of what is loosely bound.", "°C": [200, 300, 400], "forward": {"rev-vdW-DF2_zero_point_change_to_the_top_eV": 0.13, "rev-vdW-DF2_prefactor_over_the_top_at_300_°C_per_s": "2.7e+13", "log10_rate_constant_per_s": {"rev-vdW-DF2": [-6.4, -2.9, -0.5], "r²SCAN+rVV10": [-7.5, -3.8, -1.2], "optB88-vdW": [-6.2, -2.8, -0.4], "RPBE": [-4.5, -1.4, 0.8], "range": [3.0, 2.4, 2.0], "range_without_RPBE": [1.3, 1.0, 0.8]}}, "backward": {"rev-vdW-DF2_zero_point_change_to_the_top_eV": -0.04, "rev-vdW-DF2_prefactor_over_the_top_at_300_°C_per_s": "2.9e+12", "log10_rate_constant_per_s": {"rev-vdW-DF2": [8.5, 9.2, 9.7], "r²SCAN+rVV10": [8.4, 9.1, 9.6], "optB88-vdW": [8.5, 9.2, 9.7], "RPBE": [7.8, 8.7, 9.2], "range": [0.7, 0.5, 0.5], "range_without_RPBE": [0.1, 0.1, 0.1]}}}, "in_rev-vdW-DF2": {"apart": {"Mo(N(CH3)2)2*": "Mo to 4 Mo; N to 1 Mo (×2)", "H*": "H to 3 Mo", "Mo(N(CH3)2)*": "Mo to 4 Mo; N to 1 Mo", "HN(CH3)2*": "N to 1 Mo"}, "along_the_path": {"before": {"eV_against_the_top_on_the_structures_mesh": -0.74, "parting_Mo1–N6_Å": 2.24, "forming_N6–H20_Å": 1.05, "bonded": "Mo to 4 Mo; N to 1 Mo"}, "top": {"eV_against_the_top_on_the_structures_mesh": 0.0, "parting_Mo1–N6_Å": 3.04, "forming_N6–H20_Å": 1.04, "bonded": "Mo to 4 Mo; N to 1 Mo (×2)"}, "after": {"eV_against_the_top_on_the_structures_mesh": -0.02, "parting_Mo1–N6_Å": 3.4, "forming_N6–H20_Å": 1.03, "bonded": "Mo to 4 Mo; N to 1 Mo (×2)"}}, "at_the_top": {"bonds_to_the_slab_Å": {"Mo1–Mo(s)": [2.41, 2.41, 2.67, 3.05], "N6–Mo(s)": [2.46], "N15–Mo(s)": [2.22]}, "own_bonds_Å": {"C2–N6": 1.48, "N6–C7": 1.48, "Mo1–N15": 2.14, "C11–N15": 1.47, "N15–C16": 1.47}, "bader_charge_e": -0.3, "bader_charges_e": {"Mo1": 0.3, "C2": 0.29, "N6": -1.02, "C7": 0.29, "C11": 0.3, "N15": -1.09, "C16": 0.3}, "work_function_eV": {"clean": 4.84, "with_it": 3.51}, "d_band_centre_of_the_bonded_atoms_when_clean_eV": -0.21, "largest_move_of_a_slab_atom_Å": 0.21, "wavenumbers_cm-1": "100i 66 70 73 77 110 127 149 153 185 207 215 228 235 253 264 267 277 411 422 493 831 898 935 981 1000 1034 1055 1100 1101 1101 1155 1179 1201 1365 1369 1387 1392 1394 1400 1400 1416 1418 1418 1427 1431 1434 2827 2830 2869 2872 2884 2885 2934 2935 2974 2975 2979 2984 3151", "structure_Å": "Mo1 0.00 0.00 1.86; C2 1.49 -2.54 3.39; H3 0.53 -2.01 3.56; H4 1.93 -2.80 4.37; H5 1.26 -3.46 2.82; N6 2.41 -1.70 2.60; C7 2.90 -0.55 3.39; H8 3.68 -0.03 2.82; H9 3.29 -0.88 4.37; H10 2.08 0.17 3.56; C11 -1.41 2.45 3.11; H12 -0.51 2.94 2.70; H13 -2.26 3.15 3.01; H14 -1.24 2.27 4.19; N15 -1.69 1.19 2.41; C16 -2.78 0.51 3.11; H17 -3.73 1.08 3.01; H18 -2.95 -0.50 2.70; H19 -2.55 0.41 4.19; H20 3.23 -2.28 2.36; Mo(s) -0.72 -1.42 0.05; Mo(s) -1.70 1.20 0.19; Mo(s) 2.08 -1.47 0.17; Mo(s) 1.10 1.15 0.05"}}, "run_times": ["a search for a fragment's poses with the learned potential PET-MAD (83 atoms): 310 s on 16 vCPUs (AMD EPYC).", "a search for a step's saddles with the learned potential PET-MAD (84 atoms): 1,175 s on 16 vCPUs (AMD EPYC).", "rev-vdW-DF2 search for a saddle and its ends in our DFT code, with the learned potential PET-MAD choosing the steps (84 atoms): 366 s on 16 vCPUs (AMD EPYC).", "rev-vdW-DF2 relaxation of a slab in our DFT code (64 atoms): 29 s on 16 vCPUs (AMD EPYC).", "rev-vdW-DF2 single point on a slab in our DFT code, with a search for lower electronic states, 3 runs (64 to 84 atoms): 20 to 315 s each on 16 vCPUs (AMD EPYC).", "r²SCAN+rVV10 single point on a slab in our DFT code, with a search for lower electronic states, 2 runs (64 to 84 atoms): 141 to 166 s each on 16 vCPUs (AMD EPYC).", "optB88-vdW single point on a slab in our DFT code, with a search for lower electronic states, 2 runs (64 to 84 atoms): 41 to 52 s each on 16 vCPUs (AMD EPYC).", "RPBE single point on a slab in our DFT code, with a search for lower electronic states, 2 runs (64 to 84 atoms): 36 to 45 s each on 16 vCPUs (AMD EPYC).", "rev-vdW-DF2 force constants of an adsorbate by finite differences in our DFT code, 4 runs (84 atoms): 391 to 423 s each on 16 vCPUs (AMD EPYC)."]}